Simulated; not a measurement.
{"formula": "C4H7CuNO5", "space_group": "P2_1/c", "property": "Bader charges", "method": {"name": "r²SCAN+rVV10, with Bader's analysis of the density", "program": "our DFT code", "known_error": "In our tests on over 100 crystals, our DFT code's and VASP's mean charges of an element differed by 0.01 e in the median, and by about 0.3 e at most, in perchlorates, where our DFT code's match a calculation with all the electrons."}, "notes": ["Sites are numbered by element in the order of the structure's list, and are given only where an element's atoms differ by 0.05 e or more.", "A Bader charge is not an oxidation state: in a salt it's usually smaller, and in an alloy it also counts how the atoms share the space.", "Our own script averages the atoms' charges, and gives any maximum of the density on a bond between two like atoms of a non-metal or metalloid to those atoms.", "The remaining notes are on the crystal's structure and ground state.", "r²SCAN binds monovalent Cu in oxides too weakly against divalent Cu and the metal, by about 0.1 eV for each Cu atom in our test against measurement. So it makes Cu₂O unstable against CuO and Cu, though the real one is stable.", "Without a U, the gap in r²SCAN+rVV10 of a compound with moments on an open d shell can be several times too narrow.", "r²SCAN+rVV10 can choose the wrong magnetic order, or give one to a crystal that really has none."], "caution": "The crystal's structure or ground state is in some doubt; see the notes after the results.", "structure": {"cell": {"a": 5.664, "b": 9.86, "c": 11.758, "beta": 99.49}, "sites": [["N", "4e", 0.0455, 0.1514, 0.2478], ["H", "4e", 0.0134, 0.5111, 0.3882], ["H", "4e", -0.0671, 0.2095, 0.287], ["H", "4e", -0.0266, 0.5441, 0.8086], ["H", "4e", 0.267, 0.6078, 0.3745], ["H", "4e", 0.1465, 0.0624, 0.4106], ["H", "4e", 0.3498, 0.2342, 0.9533], ["H", "4e", 0.4047, 0.6864, 0.5826], ["Cu", "4e", 0.3384, 0.2399, 0.7303], ["C", "4e", -0.0008, 0.2039, 0.0402], ["C", "4e", 0.0735, 0.6129, 0.3688], ["C", "4e", 0.116, 0.0317, 0.3199], ["C", "4e", 0.3486, 0.5272, 0.7919], ["O", "4e", 0.1167, 0.7036, 0.5593], ["O", "4e", 0.1926, 0.2276, 0.5678], ["O", "4e", 0.374, 0.6548, 0.806], ["O", "4e", 0.4183, 0.1851, 0.894], ["O", "4e", 0.4973, 0.0504, 0.2594]], "relaxed_in": "r²SCAN+rVV10", "starting_structure": "a measured one from the Crystallography Open Database"}, "values": {"mean_charges_e": {"N": -1.11, "H": 0.3, "Cu": 1.2, "C": 1.0, "O": -1.24}, "charges_of_unlike_sites_e": {"H1": 0.09, "H2": 0.47, "H3": 0.06, "H4": 0.12, "H5": 0.09, "H6": 0.63, "H7": 0.65, "C1": 1.7, "C2": 0.29, "C3": 0.3, "C4": 1.73}, "mean_basin_volumes_Å3": {"N": 10.0, "H": 4.1, "Cu": 10.5, "C": 6.4, "O": 16.0}}, "ground_state": {"method": "r²SCAN+rVV10", "program": "our DFT code", "energy_above_hull_meV_per_atom": 144, "magnetic_order": "ferromagnetic", "kind_of_order_is_decided_in_this_method": false}, "notes_on_the_results": {"notes": ["The basins leave out 5% of the cell, where the density is under 0.001 electrons per bohr³.", "The remaining notes are on the crystal's structure and ground state.", "The crystal's relaxation moved far from the starting structure.", "Its volume ends 7% smaller and its cell's a ends 14% shorter than in the measured structure from which it began. The calculation leaves out thermal and zero-point expansion.", "The magnetic order is undecided, since the lowest states are too close to rank with confidence.", "The gap depends on the order: in r²SCAN+rVV10 and on the same k-points, another state, with opposed spins and no net moment, has a gap that is 0.15 eV wider."]}, "run_times": {"this_property": ["Our DFT code, r²SCAN+rVV10 single point with Bader charges (72 atoms, 72 k-points, spin-polarised): 2.1 min on 16 vCPUs (AMD EPYC)."]}}